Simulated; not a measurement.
{"formula": "BiZn2ScO6", "space_group": "R3", "property": "elastic stiffness", "method": {"name": "r²SCAN, from the stresses under strains of about 1% with the atoms relaxed, at 0 K", "program": "dft", "known_error": "In our tests of r²SCAN on semiconductors and insulators without moments, the bulk modulus was typically 6% from the measured one (167 crystals), and the shear modulus 4%, mostly too high (57)."}, "notes": ["The constants are the independent ones, in Voigt's notation, with x along a and y in the plane of a and b.", "The first three moduli are a polycrystal's, as Hill's means of Reuss's and Voigt's bounds, and they give the sound speeds and the Debye temperature. The hydrostatic bulk modulus is a single crystal's, in the limit of zero pressure. The minimum conductivity is Cahill's estimate of what vibrations alone would carry in the same solid fully disordered, at high temperature, and isn't the crystal's.", "An elastically stable crystal can still have unstable vibrations.", "The values leave out spin–orbit coupling.", "The remaining notes are on the crystal's structure and ground state.", "The gap of an oxide of Zn, Cd, In or tetravalent Sn in r²SCAN is often half the real one."], "values": {"bulk_modulus_GPa": 167, "shear_modulus_GPa": 69.0, "young_modulus_GPa": 182, "poisson_ratio": 0.32, "elastically_stable": true, "elastic_constants_GPa": {"C11": 283, "C12": 139, "C13": 110, "C33": 232, "C44": 64.3, "C14": -1.0, "C15": 3.0}, "density_g_per_cm3": 6.85, "hydrostatic_bulk_modulus_GPa": 165, "bulk_modulus_bounds_GPa": [165, 168], "shear_modulus_bounds_GPa": [68.7, 69.3], "universal_anisotropy_index": 0.07, "bulk_over_shear_modulus": 2.42, "young_moduli_along_x_y_z_GPa": [198, 198, 175], "linear_compressibilities_along_x_y_z_per_TPa": [1.66, 1.66, 2.74], "longitudinal_sound_speed_km_per_s": 6.15, "transverse_sound_speed_km_per_s": 3.18, "mean_sound_speed_km_per_s": 3.56, "debye_temperature_K": 467, "minimum_lattice_thermal_conductivity_W_per_m_K": 1.4}, "structure": {"cell": {"a": 5.319, "c": 14.277}, "sites": [["Bi", "3a", 0, 0, 0], ["Zn", "3a", 0, 0, 0.2152], ["Zn", "3a", 0, 0, 0.7145], ["Sc", "3a", 0, 0, 0.497], ["O", "9b", 0.0047, 0.3064, 0.5977], ["O", "9b", 0.0034, 0.6976, 0.0974]], "relaxed_in": "r²SCAN", "starting_structure": "a calculated one from the Alexandria database"}, "ground_state": {"method": "r²SCAN", "program": "dft", "energy_above_hull_meV_per_atom": 32, "magnetic_order": "none"}, "run_times": {"this_property": ["r²SCAN relaxation in a fixed cell for the elastic constants, 5 runs (10 atoms, 196 k-points): from 8 s (2 steps) to 28 s (5 steps) on 16 vCPUs (AMD EPYC), summing to 96 s."]}}